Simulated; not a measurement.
{"material": "amorphous SiO₂/largely crystalline HfO₂ with an oxide layer of 50% Be and 50% C, at 3.6×10¹⁴ cations/cm²", "family": "thinner and thicker dipole layers between amorphous silica and largely crystalline hafnia", "design": {"dopant": "Be", "codopant": "C", "share": 50, "cations": 4}, "added_cations_1e14_per_cm2": {"Be": 1.81, "C": 1.81}, "method": "Learned potentials made this structure. NEP89 quenched the two films, and PET-MAD relaxed them, and then, with every mass set to 25 u, melted the middle of the stack at 5000 K, held it at 3200 K for 4.5 ps, cooled it to 1400 K in 9 ps and then to 100 K, and relaxed it. r²SCAN at 500 eV (PAW, Γ point, dipole correction) then relaxed it for up to 12 steps, towards 0.12 eV/Å. Atoms tagged 0 stayed where the potentials put them, and those tagged 2 moved as one body. The undoped stacks' and crystalline oxides' values were calculated beforehand in the DFT code, with the same PAW files. A threshold shift is the vacuum step of a blank, which is the same stack with a layer of HfO₂, less this stack's. In trials with C alone, at eight cations a cell, no chain of bonds joined the silica to the hafnia in 12 of 16 cells. The shift of such a cell is that of two separate faces with the oxide between them, and not of a bonded gate stack. About half of the carbon was free CO₂. The blank's layer has as many cations as this one. What HSE06 adds to the blank is taken from a blank with eight. No cell was tested for whether bonds still join the silica to the hafnia.", "check_against_measurements": "At this dose the method failed its check. With La, Al and Y, mean shifts from the blank were 0.165 V off, where predicting no shift gives 0.166, though the three came out in the measured order. From the stack with no layer, which wasn't the check's zero, they were 0.05 V off. The measured values were interpolated or scaled from other doses, and the other elements and quantities are unchecked at this one. No measured shift was compared for Be. No measured shift was compared for C.", "limits": "There is no silicon channel, gate metal or fixed charge, and the layer was put at the interface by hand. The potentials have no explicit long-range electrostatics. PET-MAD's energies favour large dipoles more than r²SCAN's do, so it probably exaggerates differences between layers. The slab's free faces can set its gap. The melt's height is fixed by an assumed volume for each oxide, which the added thickness mostly repeats.", "note": "This is one small glass. Its step scatters from glass to glass by 0.6 to 1.2 V, depending on the layer, so only the mean of many is a prediction. A state's shares are as the DFT code divides it among the atoms, and another division would give other shares.", "zero_of_the_shifts": "The blank only adds HfO₂ to HfO₂, which should shift nothing, yet its vacuum step lies 0.21 ± 0.05 V from that of the stack with no layer, for an unknown cause. So the zero of these shifts is unsure by about that much, and those from the blank were mostly more negative than the measured ones. This layer's mean shift is negative from the blank and positive from the stack with no layer, so the calculation doesn't show which way it moves a threshold.", "threshold_shift_of_all_cells_V": {"mean": -0.078, "standard_error": 0.097, "cells": 120, "mean_from_the_stack_with_no_layer": 0.145}, "r2SCAN": {"vacuum_step_hafnia_less_silica_eV": -1.626, "slab_gap_eV": 4.105, "highest_filled_state_shares": {"Si": 0.0, "O": 0.96, "Hf": 0.04, "C": 0.0, "Be": 0.0}, "lowest_empty_state_shares": {"Si": 0.0, "O": 0.43, "Hf": 0.56, "C": 0.0, "Be": 0.0}, "threshold_shift_V": -0.332, "largest_force_left_eV_per_angstrom": 0.101, "dopants": {"Be": {"effective_coordination_number": 2.89, "oxygen_bond_angstrom": 1.525, "share_of_its_oxygens_on_Si": 0.83, "share_of_its_oxygens_on_Hf": 0.5}, "C": {"effective_coordination_number": 1.99, "oxygen_bond_angstrom": 1.16, "share_of_its_oxygens_on_Si": 0.0, "share_of_its_oxygens_on_Hf": 0.25}}, "Si_O_Si_bridges": 40, "oxygens_on_one_Si": 16, "O_O_bonds": 0}, "structure_from_the_learned_potentials": {"cell_angstrom": [10.5, 10.5, 28.0], "elements": "Si Si Si O Si O Si O O O O Si Si Si Si O O Si O Si Si O O Si O Si O O Si O O Si O Si O Si Si O Si Si Si O O O O O O O O Si O O O O Si O O O O O O O O O O O O O O O O O O Hf Hf O O O O O O O O O Hf O O O O O O O O Hf O O O Hf O Hf O O Hf O Hf Hf Hf O O O Hf O O Hf Hf O O Hf O O Hf Hf O O O Hf Hf O O Hf Hf O Hf O O O O Hf Hf O O Hf O O O O C O O O Be O Be C", "tags": "1011110001110111010111011010011010000100011100000101010010010000010101112111121121112221222121112212112211222222221122221121211112112121121212211111111111", "positions_angstrom": [[1.36, 4.027, 15.48], [4.583, 10.281, 6.336], [4.476, 6.318, 10.739], [0.721, 0.808, 11.071], [9.94, 10.31, 10.965], [8.334, 3.955, 10.285], [7.96, 3.932, 8.721], [3.571, 0.845, 5.578], [2.392, 4.998, 7.84], [2.655, 1.194, 12.745], [5.743, 6.874, 9.872], [6.606, 4.146, 13.514], [2.43, 1.911, 6.095], [2.217, 1.366, 11.166], [4.226, 3.183, 10.516], [3.099, 0.563, 10.065], [4.439, 0.126, 7.938], [9.31, 10.155, 14.142], [9.932, 1.533, 7.594], [8.494, 5.145, 11.384], [1.695, 6.54, 16.959], [1.036, 3.326, 16.931], [4.771, 2.489, 9.116], [9.664, 8.275, 16.575], [4.601, 4.706, 10.61], [3.667, 1.329, 8.74], [3.1, 6.622, 9.944], [2.744, 3.464, 5.666], [8.448, 7.494, 6.892], [5.014, 4.616, 13.69], [4.506, 6.847, 12.246], [3.612, 7.319, 6.623], [0.015, 0.575, 14.865], [7.721, 10.218, 6.154], [0.664, 5.128, 5.974], [2.115, 6.365, 8.671], [6.062, 6.389, 8.361], [2.253, 5.413, 15.836], [2.249, 4.91, 6.215], [8.604, 1.15, 8.448], [9.87, 1.815, 5.99], [0.01, 4.476, 14.858], [10.214, 8.834, 10.361], [8.791, 6.544, 10.555], [9.361, 3.34, 5.653], [0.924, 1.578, 5.525], [7.606, 2.42, 8.263], [9.434, 7.773, 8.17], [8.337, 8.736, 5.852], [9.888, 7.389, 9.666], [4.711, 6.505, 7.501], [2.572, 2.919, 10.719], [7.852, 10.403, 7.767], [2.85, 7.654, 16.996], [9.651, 4.77, 6.396], [9.295, 4.494, 7.969], [0.676, 6.441, 9.415], [6.132, 10.405, 5.809], [3.072, 6.178, 5.566], [7.917, 4.087, 14.495], [4.128, 8.732, 6.036], [7.008, 7.414, 7.586], [8.808, 6.131, 6.062], [6.715, 4.896, 8.351], [2.352, 7.602, 7.632], [9.533, 10.028, 12.537], [8.712, 0.802, 5.411], [2.31, 3.058, 14.593], [2.51, 1.845, 7.722], [8.936, 0.663, 9.986], [7.043, 5.009, 12.207], [9.6, 4.896, 12.486], [8.709, 1.748, 22.516], [1.707, 3.78, 18.746], [6.663, 0.27, 18.337], [0.253, 7.038, 16.569], [1.052, 7.432, 12.561], [8.678, 3.499, 20.561], [7.955, 0.492, 14.324], [5.499, 7.223, 17.231], [1.024, 8.734, 22.589], [3.521, 3.248, 17.749], [2.783, 9.288, 14.766], [10.356, 4.848, 18.95], [4.833, 5.237, 21.046], [8.712, 8.741, 22.525], [8.676, 10.488, 20.569], [5.601, 4.336, 16.492], [5.953, 3.49, 20.749], [3.463, 1.741, 22.528], [8.681, 6.999, 20.56], [4.903, 10.003, 17.183], [0.708, 6.993, 20.76], [8.914, 3.558, 18.414], [6.185, 9.446, 11.896], [10.41, 1.956, 18.867], [3.464, 8.732, 22.516], [7.422, 6.99, 22.142], [9.052, 2.662, 16.574], [10.088, 5.245, 21.047], [4.934, 5.238, 18.916], [2.194, 5.642, 18.247], [7.417, 3.494, 22.142], [3.429, 6.97, 20.568], [6.992, 7.028, 18.522], [10.259, 0.937, 17.11], [10.089, 8.74, 21.059], [3.423, 10.494, 20.571], [3.424, 3.481, 20.562], [3.462, 5.228, 22.522], [10.089, 1.742, 21.054], [1.022, 1.743, 22.584], [1.019, 5.242, 22.58], [7.42, 10.492, 22.15], [4.251, 8.524, 15.884], [4.032, 1.234, 15.046], [0.701, 3.492, 20.763], [2.173, 10.488, 22.159], [6.273, 8.738, 22.573], [0.702, 10.49, 20.776], [5.805, 3.451, 18.326], [3.907, 1.315, 17.104], [6.268, 5.241, 22.571], [8.184, 0.36, 17.023], [8.709, 5.249, 22.513], [2.083, 0.556, 14.653], [7.491, 2.01, 15.485], [6.655, 8.891, 19.057], [5.955, 1.841, 16.736], [2.172, 6.984, 22.153], [4.139, 2.674, 13.617], [10.361, 9.47, 17.424], [4.832, 1.742, 21.052], [6.204, 2.558, 13.886], [6.27, 1.747, 22.575], [4.952, 1.552, 18.948], [7.408, 2.195, 18.824], [4.84, 8.736, 21.049], [4.285, 5.622, 16.946], [5.948, 10.491, 20.765], [4.457, 6.73, 15.005], [2.173, 3.488, 22.15], [5.954, 6.986, 20.751], [7.454, 4.892, 18.411], [1.954, 0.814, 16.721], [5.611, 9.186, 14.123], [5.89, 9.297, 12.991], [2.139, 5.404, 12.825], [8.384, 7.609, 17.279], [4.824, 2.412, 11.788], [4.554, 6.145, 13.589], [9.362, 8.763, 15.014], [9.368, 4.522, 13.931], [1.578, 6.41, 12.678]]}, "structure_after_r2SCAN": {"cell_angstrom": [10.5, 10.5, 28.0], "elements": "Si Si Si O Si O Si O O O O Si Si Si Si O O Si O Si Si O O Si O Si O O Si O O Si O Si O Si Si O Si Si Si O O O O O O O O Si O O O O Si O O O O O O O O O O O O O O O O O O Hf Hf O O O O O O O O O Hf O O O O O O O O Hf O O O Hf O Hf O O Hf O Hf Hf Hf O O O Hf O O Hf Hf O O Hf O O Hf Hf O O O Hf Hf O O Hf Hf O Hf O O O O Hf Hf O O Hf O O O O C O O O Be O Be C", "tags": "1011110001110111010111011010011010000100011100000101010010010000010101112111121121112221222121112212112211222222221122221121211112112121121212211111111111", "positions_angstrom": [[1.597, 4.449, 15.36], [4.583, 10.281, 6.336], [4.494, 6.395, 10.703], [0.755, 0.927, 11.011], [10.016, 10.381, 10.929], [8.326, 4.006, 10.284], [7.96, 3.932, 8.721], [3.571, 0.845, 5.578], [2.392, 4.998, 7.84], [2.676, 1.435, 12.718], [5.766, 6.936, 9.847], [6.777, 4.388, 13.533], [2.43, 1.911, 6.095], [2.241, 1.496, 11.139], [4.257, 3.262, 10.463], [3.126, 0.616, 10.098], [4.439, 0.126, 7.938], [9.501, 10.363, 14.101], [9.932, 1.533, 7.594], [8.587, 5.221, 11.333], [1.985, 6.941, 16.852], [1.314, 3.794, 16.833], [4.771, 2.489, 9.116], [9.868, 8.567, 16.574], [4.658, 4.78, 10.582], [3.667, 1.329, 8.74], [3.109, 6.652, 9.922], [2.744, 3.464, 5.666], [8.448, 7.494, 6.892], [5.182, 4.874, 13.695], [4.522, 6.994, 12.175], [3.612, 7.319, 6.623], [0.216, 0.782, 14.808], [7.721, 10.218, 6.154], [0.664, 5.128, 5.974], [2.115, 6.365, 8.671], [6.062, 6.389, 8.361], [2.493, 5.841, 15.681], [2.249, 4.91, 6.215], [8.604, 1.15, 8.448], [9.87, 1.815, 5.99], [0.238, 4.898, 14.744], [10.298, 8.906, 10.316], [8.836, 6.636, 10.546], [9.361, 3.34, 5.653], [0.924, 1.578, 5.525], [7.606, 2.42, 8.263], [9.434, 7.773, 8.17], [8.337, 8.736, 5.852], [9.934, 7.454, 9.655], [4.711, 6.505, 7.501], [2.609, 3.022, 10.638], [7.852, 10.403, 7.767], [3.108, 8.079, 16.867], [9.651, 4.77, 6.396], [9.295, 4.494, 7.969], [0.687, 6.459, 9.421], [6.132, 10.405, 5.809], [3.072, 6.178, 5.566], [8.135, 4.317, 14.458], [4.128, 8.732, 6.036], [7.008, 7.414, 7.586], [8.808, 6.131, 6.062], [6.715, 4.896, 8.351], [2.352, 7.602, 7.632], [9.68, 10.1, 12.513], [8.712, 0.802, 5.411], [2.54, 3.445, 14.518], [2.51, 1.845, 7.722], [8.951, 0.686, 9.982], [7.176, 5.222, 12.207], [9.739, 4.905, 12.367], [9.107, 2.173, 22.371], [2.051, 4.192, 18.61], [6.897, 0.632, 18.23], [0.498, 7.375, 16.573], [1.013, 7.412, 12.558], [9.077, 3.924, 20.416], [8.172, 0.752, 14.213], [5.744, 7.623, 17.05], [1.422, 9.159, 22.444], [3.861, 3.681, 17.583], [3.026, 9.567, 14.643], [10.719, 5.25, 18.82], [5.231, 5.661, 20.901], [9.11, 9.165, 22.38], [9.074, 10.912, 20.424], [5.956, 4.749, 16.351], [6.351, 3.914, 20.604], [3.861, 2.165, 22.383], [9.08, 7.423, 20.415], [5.157, 10.4, 17.067], [1.107, 7.417, 20.615], [9.284, 3.946, 18.243], [6.37, 9.813, 11.729], [10.748, 2.34, 18.742], [3.862, 9.156, 22.371], [7.821, 7.414, 21.997], [9.381, 2.927, 16.438], [10.487, 5.669, 20.902], [5.37, 5.714, 18.761], [2.564, 6.036, 18.107], [7.815, 3.919, 21.997], [3.828, 7.394, 20.423], [7.126, 7.344, 18.428], [10.521, 1.232, 17.044], [10.487, 9.164, 20.914], [3.821, 10.918, 20.426], [3.822, 3.905, 20.417], [3.86, 5.652, 22.377], [10.488, 2.166, 20.909], [1.42, 2.167, 22.439], [1.418, 5.667, 22.435], [7.818, 10.916, 22.005], [4.541, 8.89, 15.769], [4.215, 1.521, 14.97], [1.099, 3.916, 20.618], [2.572, 10.912, 22.014], [6.672, 9.162, 22.428], [1.1, 10.914, 20.631], [6.171, 3.855, 18.172], [4.161, 1.7, 17.008], [6.666, 5.665, 22.426], [8.388, 0.676, 16.892], [9.108, 5.673, 22.368], [2.278, 0.794, 14.603], [7.765, 2.266, 15.399], [6.771, 9.247, 18.935], [6.2, 2.227, 16.616], [2.57, 7.408, 22.008], [4.305, 2.944, 13.555], [10.556, 9.782, 17.416], [5.23, 2.166, 20.906], [6.382, 2.806, 13.838], [6.668, 2.172, 22.43], [5.27, 1.971, 18.824], [7.755, 2.593, 18.644], [5.238, 9.16, 20.904], [4.575, 5.975, 16.757], [6.346, 10.915, 20.62], [4.71, 7.075, 14.895], [2.571, 3.912, 22.005], [6.353, 7.411, 20.606], [7.82, 5.26, 18.236], [2.173, 1.189, 16.661], [5.88, 9.52, 13.976], [6.116, 9.662, 12.835], [2.185, 5.408, 12.524], [8.591, 7.924, 17.271], [4.886, 2.529, 11.746], [4.727, 6.398, 13.529], [9.54, 9.009, 15.014], [9.568, 4.746, 13.855], [1.583, 6.403, 12.531]]}, "run_times": ["melt and quench of 2 cells with the learned potential PET-MAD, 64 runs (154 atoms): 2,190 to 4,213 s each on 4 vCPUs (AMD EPYC, Intel Xeon).", "r²SCAN relaxation, 121 runs (154 atoms): 111 to 4,008 s each on 16 vCPUs (AMD EPYC, Intel Xeon).", "HSE06 single point, 4 runs (154 atoms): 328 to 388 s each on 16 vCPUs (AMD EPYC)."]}